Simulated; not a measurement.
{"formula": "Ca3AuIn2", "space_group": "P4/mmm", "property": "optical response and colour of a metal", "method": {"name": "r²SCAN", "program": "dft", "known_error": "In our tests on 21 metals, its reflectance near 633 nm missed the measured one by 4 percentage points in the median, but by 19 to 28 in copper, TiN and AuAl₂, and in an earlier test by 38 in VN."}, "notes": ["The spectrum is that of independent particles, without local fields or spin–orbit coupling. The free electrons' damping isn't calculated, but taken as 0.1 eV. The transitions between bands are smeared by 0.1 eV, and their lifetimes, which would smooth peaks and dips, are left out.", "A reflectance is a flat surface's at normal incidence, and the colour is that of its mirror reflection in daylight. They and ε are means over polarisations. The film is free-standing and has that mean ε, and the sunlight is AM1.5G. The sphere is far smaller than the wavelength, and a value for a range is a mean over photon energy.", "The lowest plasmon is taken as the first energy at which ε₁ rises through zero with an ε₂ under 2, or under 5 if that zero is sharp. The strongest peak of energy loss can lie far higher. Over 8 eV ε₁ often grazes zero, so the plasmon can be many eV wide, and another zero could have counted. Its energy hasn't been tested against measurement."], "values": {"unscreened_plasma_energy_of_free_electrons_eV": 5.9, "least_unscreened_plasma_energy_over_polarisations_eV": 5.8, "polarisation_of_plasmon_and_onset": "none, as they are those of the mean ε", "lowest_plasmon_eV": 10.96, "interband_onset_eV": null, "reflectance_percent": {"450 nm": 50, "550 nm": 55, "633 nm": 68, "650 nm": 70}, "permittivity_at_633_nm": {"ε1": -8.6, "ε2": 7.4}, "interband_ε2": {"0.5 eV": 50, "0.75 eV": 31, "1 eV": 15, "1.25 eV": 11, "1.5 eV": 12, "2 eV": 6.7, "3 eV": 7.5, "5 eV": 4.1}, "plasmonic_quality_−ε1/ε2_at_633_nm": 1.2, "colour_CIELAB": {"L*": 80, "a*": 7, "b*": 7, "C*": 10}, "sunlight_absorbed_by_an_opaque_piece_percent": 30, "daylight_through_a_10_nm_film_percent": 46, "width_of_hyperbolic_range_eV": 0.0, "absorption_of_a_small_sphere_in_water_um2_per_um3": {"400 to 700 nm": 32, "700 to 1350 nm": 4.9}, "mean_interband_ε2_from_800_to_2500_nm": 21}, "structure": {"cell": {"a": 3.7, "c": 11.658}, "sites": [["Ca", "1a", 0, 0, 0], ["Ca", "2g", 0, 0, 0.3499], ["Au", "1d", 0.5, 0.5, 0.5], ["In", "2h", 0.5, 0.5, 0.172]], "relaxed_in": "r²SCAN", "starting_structure": "a calculated one from the Alexandria database"}, "ground_state": {"method": "r²SCAN", "program": "dft", "energy_above_hull_meV_per_atom": 27, "magnetic_order": "none"}, "notes_on_the_results": {"notes": ["The free electrons' plasma energy is 5.90 eV (5.9 across c and 5.8 along c). With the transitions between bands, the lowest plasmon lies at 10.96 eV, where the mean ε₁ rises through zero and ε₂, with the free electrons' part, is 0.48.", "Up to 8 eV, the mean ε₂ of the transitions between bands has a local peak of 3.4 at 7.3 eV. It is already over 1 at 0.3 eV, the lowest energy that is looked at, so no onset is given. A clear window, in which it stays under 1 just above the plasmon, is looked for only where the plasmon lies under 5 eV.", "At 633 nm, depending on the polarisation, it reflects 71% across c and 63% along c, a contrast of 8 points.", "The absorption of a small sphere of it in water has no strong, clear peak between 0.5 and 5 eV, but rises to 104 μm² per μm³ by 5 eV. The sphere's plasmon needs ε₁ near −3.5 and a small ε₂."]}, "run_times": {"this_property": ["r²SCAN single point with independent-particle optics (6 atoms, 392 k-points, 101 bands, k·p interpolation between the k-points): 35 s on 4 vCPUs (AMD EPYC)."]}}